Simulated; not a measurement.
{"formula": "Cs4AuBr3", "space_group": "Cmmm", "property": "relaxed structure and formation energy", "method": {"name": "r²SCAN+rVV10", "program": "our DFT code"}, "notes": ["A learned potential took the relaxation's first steps, and DFT finished it. No distortion of lower symmetry was looked for, except any that an order of spins or orbitals brings, so the crystal may be unstable against one.", "The values with spin–orbit coupling rest on a further run, with no atom moved. All the others leave it out. In our tests on six compounds, our DFT code and VASP differed by 0.01 eV per atom on average in the coupling's effect on the formation energy.", "The hull is built from a list of measured and predicted phases of these elements, in the same method. Most of those were relaxed by a learned potential and then loosely by DFT, which in a few left the potential's cell as it was.", "In our tests the cohesive energies of 22 transition metals missed by 0.4 eV per atom on average, and a compound carries its elements' errors in proportion.", "A label such as Cs1 counts that element's sites, in the structure's order.", "The formation energy is relative to bcc Cs, fcc Au and solid Br₂.", "Our list of phases has no other structure of this formula, so none was compared.", "In our tests on compounds of Rh, Ir, Pd, Pt or Au with oxygen or a halogen, the gap in r²SCAN+rVV10 was typically 30 to 50% narrower than HSE06's, which may itself be too wide."], "structure": {"cell": {"a": 10.208, "b": 14.406, "c": 5.086}, "sites": [["Cs", "4g", 0.2505, 0, 0], ["Cs", "4j", 0, 0.2506, 0.5], ["Au", "2c", 0.5, 0, 0.5], ["Br", "2d", 0, 0, 0.5], ["Br", "4e", 0.25, 0.25, 0]], "relaxed_in": "r²SCAN+rVV10", "before_relaxation": {"source": "a calculated one from the Alexandria database", "space_group": "Cmmm", "cell": {"a": 10.474, "b": 14.791, "c": 5.215}, "sites": [["Cs", "4g", 0.2477, 0, 0], ["Cs", "4j", 0, 0.2495, 0.5], ["Au", "2c", 0.5, 0, 0.5], ["Br", "2d", 0, 0, 0.5], ["Br", "4e", 0.25, 0.25, 0]]}}, "values": {"formation_energy_eV_per_atom": -1.565, "energy_above_hull_meV_per_atom": 60, "cohesive_energy_eV_per_atom": 2.99, "band_gap_eV": 3.66, "gap_is_direct": false, "least_direct_gap_eV": 3.79, "density_g_per_cm3": 4.3, "volume_Å3_per_atom": 46.74, "magnetic_order": "none", "formation_energy_with_spin_orbit_eV_per_atom": -1.547, "band_gap_with_spin_orbit_eV": 3.6, "least_direct_gap_with_spin_orbit_eV": 3.71, "dimensions_of_bonding": 3, "is_polar": false, "nearest_neighbours_Å": {"Cs–Au": 3.59, "Cs–Br": 3.6}, "neighbours": {"Cs1": "2 Au at 3.60 Å and 4 Br (2 at 3.60 and 2 at 3.61 Å)", "Cs2": "1 Au at 3.59 Å and 5 Br (4 at 3.60 and 1 at 3.61 Å)", "Au": "6 Cs (2 at 3.59 and 4 at 3.60 Å) [octahedron]", "Br1": "6 Cs at 3.61 Å", "Br2": "6 Cs at 3.60 Å"}, "lowest_mixture_of_other_formulas": [{"formula": "CsBr", "space_group": "Pm-3m", "share_of_atoms": 0.75, "formation_energy_eV_per_atom": -2.06, "structure_is_from": "the Materials Project"}, {"formula": "CsAu", "space_group": "Cmcm", "share_of_atoms": 0.25, "formation_energy_eV_per_atom": -0.321, "structure_is_from": "Alexandria"}], "energy_above_that_mixture_meV_per_atom": 60}, "notes_on_the_results": {"notes": ["The CsAu in the mixture lies 4 meV per atom below a measured form, which is in space group Pm-3m (COD 1517937).", "The relaxed crystal is itself among the listed phases, one from Alexandria.", "No moments survive from a start with parallel spins.", "The band gap is indirect, from the zone-boundary point k = (0.5, 0.5, 0.5) to the zone-boundary point k = (0.5, 0.5, 0). The least direct gap lies at the zone-boundary point k = (0.5, 0.5, 0.5). Here k is in the reciprocal axes of the conventional cell."], "on_the_method": {"known_error": "On compounds with a large volume per atom in our tests, it missed measured formation enthalpies by 0.06 eV per atom and volumes by 1.7% on average. Its competing phases and elements may have used any of our builds. Put on one zero, their energies agreed within 0.13 meV per atom in nine of ten, but about one magnetic run in fifty ended in another state."}}, "run_times": {"relaxation_and_ground_state": ["The learned potential PET-MAD, first guess at the structure, which DFT may not use (8 atoms): 10 s on 4 vCPUs (Intel Xeon).", "Our DFT code, r²SCAN+rVV10 single point, 2 runs (8 atoms): 11 s (16 k-points) and 21 s (32 k-points, spin-polarised) on 4 vCPUs (Intel Xeon).", "Our DFT code, r²SCAN+rVV10 relaxation (8 atoms, 32 k-points, 5 steps): 39 s on 4 vCPUs (Intel Xeon).", "Our DFT code, r²SCAN+rVV10 relaxation (8 atoms, 120 k-points, 2 steps): 4 s on 16 vCPUs (AMD EPYC).", "Our DFT code, r²SCAN+rVV10 single point with band energies, 2 runs (8 atoms, 32 k-points): 18 s (bands at 11 k-points) and 33 s (bands at 35 k-points) on 4 vCPUs (Intel Xeon).", "Our DFT code, r²SCAN+rVV10+SOC single point with band energies (8 atoms, 16 k-points, bands at 11 k-points): 4 s on 16 vCPUs (AMD EPYC).", "Together these used 11 vCPU-minutes."]}}